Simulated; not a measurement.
{"formula": "Sn5TeSe4", "space_group": "I4", "property": "surface energy and band edges", "of": {"face": "(1 1 0)", "termination": "Sn, with Se at 0.09 Å beneath it as cut"}, "method": {"name": "r²SCAN+rVV10 on a slab", "program": "dft"}, "notes": ["The cut breaks 14.4 Sn–Se (2.91 to 3.13 Å) bonds per nm², for the two new faces together.", "The slab is bare and stoichiometric. A learned potential (PET-OMat) chose its cut and starting positions, from which r²SCAN+rVV10 relaxed it.", "The values leave out spin–orbit coupling.", "The remaining notes are on the crystal's structure and ground state.", "The ground state's two gaps alone don't show whether spin–orbit coupling has inverted the bands.", "With spin–orbit coupling a gap in r²SCAN+rVV10 is usually too narrow, unless the bands are inverted, so it needn't be nearer the real one than the gap without."], "caution": "Some of these results are doubtful; see the notes after them.", "values": {"surface_energy_J_per_m2": null, "ionisation_energy_eV": null, "electron_affinity_eV": null}, "structure": {"cell": {"a": 9.589, "c": 6.144}, "sites": [["Sn", "2a", 0, 0, 0], ["Sn", "8c", 0.1083, 0.3071, 0.5275], ["Te", "2a", 0, 0, 0.489], ["Se", "8c", 0.1074, 0.2948, 0.9859]], "relaxed_in": "r²SCAN+rVV10", "starting_structure": "a calculated one from the Alexandria database", "slab": {"atoms": 20, "thickness_A": 13.6, "surface_cell": {"a": 6.14, "b": 7.44, "gamma": 65.6}}}, "ground_state": {"method": "r²SCAN+rVV10", "program": "dft", "energy_above_hull_meV_per_atom": 44, "magnetic_order": "none"}, "notes_on_the_results": {"notes": ["More than 3.5 Å below the face, neighbouring atoms move 0.5 Å against each other as the slab relaxes, so it may no longer be a piece of this crystal. So its figures are unreliable, and none is given as a value.", "The remaining notes are on the crystal's structure and ground state.", "In r²SCAN+rVV10, a gap as narrow as this crystal's is often half the real one, or less."], "on_the_method": {"known_error": "None applies, since it gives no value."}}, "run_times": {"this_property": ["The learned potential PET-OMat, first guess at the structure, which DFT may not use (10 atoms): 14 s on 4 vCPUs (Intel Xeon).", "The learned potential PET-OMat, screening and relaxations of candidate slabs, 3 runs (at most 128 atoms): from 57 s (1 face) to 3.0 min (14 faces) on 16 vCPUs, summing to 5.7 min.", "r²SCAN+rVV10 relaxation in a fixed cell, 9 runs (cell with vacuum): from 31 s (30 atoms, 12 k-points, 7 steps) to 3.4 min (100 atoms, 8 k-points, 6 steps) on 16 vCPUs, summing to 14 min.", "r²SCAN+rVV10 single point, 15 runs: from 13 s (30 atoms, 6 k-points, cell with vacuum) to 2.6 min (100 atoms, 10 k-points, cell with vacuum) on 16 vCPUs, summing to 11 min.", "r²SCAN+rVV10 single point, 3 runs (10 atoms): from 13 s (5×5×5 k-mesh) to 36 s (120 k-points) on 4 vCPUs (AMD EPYC), summing to 81 s.", "r²SCAN+rVV10 single point with band energies, 4 runs (cell with vacuum): from 90 s (50 atoms, 15 k-points, bands at 14 k-points) to 5.2 min (100 atoms, 10 k-points, bands at 10 k-points) on 16 vCPUs (AMD EPYC), summing to 11 min.", "r²SCAN+rVV10 single point with band energies (10 atoms, 81 k-points, bands at 1 k-point): 7 s on 4 vCPUs (AMD EPYC).", "HSE06 single point with band energies (10 atoms, 81 k-points, bands at 3 k-points): 44 s on 16 vCPUs (Intel Xeon).", "HSE06 single point, 4 runs (cell with vacuum): from 83 s (30 atoms, 6 k-points) to 4.6 min (40 atoms, 9 k-points) on 16 vCPUs (AMD EPYC), summing to 13 min.", "Together these used 15 vCPU-hours.", "These runs were for 5 cuts of its faces together."]}}